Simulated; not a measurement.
{"formula": "ZnAlF5·2H2O", "space_group": "Imma", "property": "Bader charges", "method": {"name": "r²SCAN, with Bader's analysis of the density", "program": "our DFT code", "known_error": "In our tests on over 100 crystals, our DFT code's and VASP's mean charges of an element differed by 0.01 e in the median, and by about 0.3 e at most, in perchlorates, where our DFT code's match a calculation with all the electrons."}, "notes": ["A Bader charge is not an oxidation state: in a salt it's usually smaller, and in an alloy it also counts how the atoms share the space.", "Our own script averages the atoms' charges, and gives any maximum of the density on a bond between two like atoms of a non-metal or metalloid to those atoms.", "The remaining notes are on the crystal's structure and ground state.", "The gap in r²SCAN is typically 20 to 30% too narrow, by our tests."], "values": {"mean_charges_e": {"Zn": 1.53, "Al": 2.65, "O": -1.24, "H": 0.65, "F": -0.86}, "mean_basin_volumes_Å3": {"Zn": 8.5, "Al": 3.0, "O": 16.8, "H": 1.7, "F": 13.4}}, "structure": {"cell": {"a": 7.183, "b": 10.399, "c": 6.44}, "sites": [["Zn", "4a", 0, 0, 0], ["Al", "4c", 0.25, 0.25, 0.25], ["O", "8h", 0, 0.0687, 0.7067], ["H", "16j", 0.1082, 0.0905, 0.6231], ["F", "4e", 0, 0.25, 0.3131], ["F", "16j", 0.2131, 0.1277, 0.0571]], "relaxed_in": "r²SCAN", "starting_structure": "a calculated one from the Materials Project"}, "ground_state": {"method": "r²SCAN", "program": "our DFT code", "energy_above_hull_meV_per_atom": 0, "magnetic_order": "none"}, "run_times": {"this_property": ["Our DFT code, r²SCAN single point with Bader charges (26 atoms, 192 k-points): 7 s on 16 vCPUs (AMD EPYC)."]}}